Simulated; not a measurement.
{"formula": "C26H29NO6", "space_group": "P1", "property": "electric field gradients and quadrupole couplings", "method": {"name": "r²SCAN+rVV10", "program": "dft", "known_error": "In our tests on 74 crystals, 83 quadrupole couplings of various elements lay typically 10% from the measured ones, and within 25% four times in five, though small ones can be far off."}, "notes": ["The gradients are for atoms at rest. Vzz is the tensor's principal value of largest size. A coupling is the size of eQVzz/h, for the isotope's tabulated quadrupole moment Q (Stone, IAEA, INDC(NDS)-0833, 2021). A site's number counts its element's sites in the structure's order.", "Our tests had no ²H, and no ¹⁴N in a molecule. Where water or a CH₃, NH₃ or NH₄ group turns, a measured coupling is an average, and can be far smaller.", "The remaining notes are on the crystal's structure and ground state.", "In a crystal of molecules, the gap in r²SCAN+rVV10 was typically 35 to 45% narrower than by G₀W₀ in our tests."], "caution": "Some of these results are doubtful; see the notes after them.", "values": {"sites": {"C1": {"Vzz_1e21_V_per_m2": -0.32, "asymmetry": 0.82}, "C2": {"Vzz_1e21_V_per_m2": 3.46, "asymmetry": 0.27}, "C3": {"Vzz_1e21_V_per_m2": -3.38, "asymmetry": 0.48}, "C4": {"Vzz_1e21_V_per_m2": 1.59, "asymmetry": 0.86}, "C5": {"Vzz_1e21_V_per_m2": -0.62, "asymmetry": 0.57}, "C6": {"Vzz_1e21_V_per_m2": 1.0, "asymmetry": 0.75}, "C7": {"Vzz_1e21_V_per_m2": 2.2, "asymmetry": 0.47}, "C8": {"Vzz_1e21_V_per_m2": -2.57, "asymmetry": 0.57}, "C9": {"Vzz_1e21_V_per_m2": 3.64, "asymmetry": 0.17}, "C10": {"Vzz_1e21_V_per_m2": 3.55, "asymmetry": 0.23}, "C11": {"Vzz_1e21_V_per_m2": 2.21, "asymmetry": 0.04}, "C12": {"Vzz_1e21_V_per_m2": 2.15, "asymmetry": 0.31}, "C13": {"Vzz_1e21_V_per_m2": 2.81, "asymmetry": 0.23}, "C14": {"Vzz_1e21_V_per_m2": 2.79, "asymmetry": 0.16}, "C15": {"Vzz_1e21_V_per_m2": 2.74, "asymmetry": 0.63}, "C16": {"Vzz_1e21_V_per_m2": 3.02, "asymmetry": 0.07}, "C17": {"Vzz_1e21_V_per_m2": 2.97, "asymmetry": 0.18}, "C18": {"Vzz_1e21_V_per_m2": 2.84, "asymmetry": 0.25}, "C19": {"Vzz_1e21_V_per_m2": 2.17, "asymmetry": 0.85}, "C20": {"Vzz_1e21_V_per_m2": 3.57, "asymmetry": 0.39}, "C21": {"Vzz_1e21_V_per_m2": -0.74, "asymmetry": 0.26}, "C22": {"Vzz_1e21_V_per_m2": 2.99, "asymmetry": 0.17}, "C23": {"Vzz_1e21_V_per_m2": 3.03, "asymmetry": 0.14}, "C24": {"Vzz_1e21_V_per_m2": -0.76, "asymmetry": 0.33}, "C25": {"Vzz_1e21_V_per_m2": 4.26, "asymmetry": 0.07}, "C26": {"Vzz_1e21_V_per_m2": 3.98, "asymmetry": 0.34}, "H1": {"Vzz_1e21_V_per_m2": 1.33, "asymmetry": 0.06, "isotope": "2H", "quadrupole_coupling_size_MHz": 0.092, "highest_NQR_line_MHz": 0.071}, "H2": {"Vzz_1e21_V_per_m2": 2.63, "asymmetry": 0.02, "isotope": "2H", "quadrupole_coupling_size_MHz": 0.182, "highest_NQR_line_MHz": 0.137}, "H3": {"Vzz_1e21_V_per_m2": 2.72, "asymmetry": 0.05, "isotope": "2H", "quadrupole_coupling_size_MHz": 0.188, "highest_NQR_line_MHz": 0.143}, "H4": {"Vzz_1e21_V_per_m2": 2.82, "asymmetry": 0.09, "isotope": "2H", "quadrupole_coupling_size_MHz": 0.195, "highest_NQR_line_MHz": 0.151}, "H5": {"Vzz_1e21_V_per_m2": 1.58, "asymmetry": 0.22, "isotope": "2H", "quadrupole_coupling_size_MHz": 0.109, "highest_NQR_line_MHz": 0.088}, "H6": {"Vzz_1e21_V_per_m2": 2.74, "asymmetry": 0.03, "isotope": "2H", "quadrupole_coupling_size_MHz": 0.19, "highest_NQR_line_MHz": 0.143}, "H7": {"Vzz_1e21_V_per_m2": 2.69, "asymmetry": 0.04, "isotope": "2H", "quadrupole_coupling_size_MHz": 0.186, "highest_NQR_line_MHz": 0.142}, "H8": {"Vzz_1e21_V_per_m2": 2.72, "asymmetry": 0.08, "isotope": "2H", "quadrupole_coupling_size_MHz": 0.188, "highest_NQR_line_MHz": 0.145}, "H9": {"Vzz_1e21_V_per_m2": 2.91, "asymmetry": 0.07, "isotope": "2H", "quadrupole_coupling_size_MHz": 0.201, "highest_NQR_line_MHz": 0.154}, "H10": {"Vzz_1e21_V_per_m2": 2.68, "asymmetry": 0.08, "isotope": "2H", "quadrupole_coupling_size_MHz": 0.185, "highest_NQR_line_MHz": 0.143}, "H11": {"Vzz_1e21_V_per_m2": 2.58, "asymmetry": 0.09, "isotope": "2H", "quadrupole_coupling_size_MHz": 0.179, "highest_NQR_line_MHz": 0.138}, "H12": {"Vzz_1e21_V_per_m2": 2.88, "asymmetry": 0.07, "isotope": "2H", "quadrupole_coupling_size_MHz": 0.199, "highest_NQR_line_MHz": 0.153}, "H13": {"Vzz_1e21_V_per_m2": 2.61, "asymmetry": 0.07, "isotope": "2H", "quadrupole_coupling_size_MHz": 0.18, "highest_NQR_line_MHz": 0.138}, "H14": {"Vzz_1e21_V_per_m2": 2.91, "asymmetry": 0.06, "isotope": "2H", "quadrupole_coupling_size_MHz": 0.201, "highest_NQR_line_MHz": 0.154}, "H15": {"Vzz_1e21_V_per_m2": 2.81, "asymmetry": 0.07, "isotope": "2H", "quadrupole_coupling_size_MHz": 0.194, "highest_NQR_line_MHz": 0.149}, "H16": {"Vzz_1e21_V_per_m2": 3.3, "asymmetry": 0.16, "isotope": "2H", "quadrupole_coupling_size_MHz": 0.228, "highest_NQR_line_MHz": 0.18}, "H17": {"Vzz_1e21_V_per_m2": 2.86, "asymmetry": 0.05, "isotope": "2H", "quadrupole_coupling_size_MHz": 0.198, "highest_NQR_line_MHz": 0.151}, "H18": {"Vzz_1e21_V_per_m2": 2.54, "asymmetry": 0.07, "isotope": "2H", "quadrupole_coupling_size_MHz": 0.176, "highest_NQR_line_MHz": 0.135}, "H19": {"Vzz_1e21_V_per_m2": 3.37, "asymmetry": 0.15, "isotope": "2H", "quadrupole_coupling_size_MHz": 0.233, "highest_NQR_line_MHz": 0.184}, "H20": {"Vzz_1e21_V_per_m2": 2.76, "asymmetry": 0.03, "isotope": "2H", "quadrupole_coupling_size_MHz": 0.19, "highest_NQR_line_MHz": 0.144}, "H21": {"Vzz_1e21_V_per_m2": 2.85, "asymmetry": 0.06, "isotope": "2H", "quadrupole_coupling_size_MHz": 0.197, "highest_NQR_line_MHz": 0.151}, "H22": {"Vzz_1e21_V_per_m2": 2.81, "asymmetry": 0.07, "isotope": "2H", "quadrupole_coupling_size_MHz": 0.194, "highest_NQR_line_MHz": 0.149}, "H23": {"Vzz_1e21_V_per_m2": 2.54, "asymmetry": 0.02, "isotope": "2H", "quadrupole_coupling_size_MHz": 0.176, "highest_NQR_line_MHz": 0.133}, "H24": {"Vzz_1e21_V_per_m2": 2.7, "asymmetry": 0.01, "isotope": "2H", "quadrupole_coupling_size_MHz": 0.187, "highest_NQR_line_MHz": 0.141}, "H25": {"Vzz_1e21_V_per_m2": 2.62, "asymmetry": 0.06, "isotope": "2H", "quadrupole_coupling_size_MHz": 0.181, "highest_NQR_line_MHz": 0.138}, "H26": {"Vzz_1e21_V_per_m2": 2.7, "asymmetry": 0.05, "isotope": "2H", "quadrupole_coupling_size_MHz": 0.187, "highest_NQR_line_MHz": 0.143}, "H27": {"Vzz_1e21_V_per_m2": 2.63, "asymmetry": 0.07, "isotope": "2H", "quadrupole_coupling_size_MHz": 0.182, "highest_NQR_line_MHz": 0.139}, "H28": {"Vzz_1e21_V_per_m2": 2.88, "asymmetry": 0.05, "isotope": "2H", "quadrupole_coupling_size_MHz": 0.199, "highest_NQR_line_MHz": 0.152}, "H29": {"Vzz_1e21_V_per_m2": 2.84, "asymmetry": 0.07, "isotope": "2H", "quadrupole_coupling_size_MHz": 0.196, "highest_NQR_line_MHz": 0.151}, "O1": {"Vzz_1e21_V_per_m2": -11.2, "asymmetry": 0.81, "isotope": "17O", "quadrupole_coupling_size_MHz": 6.94, "highest_NQR_line_MHz": 1.89}, "O2": {"Vzz_1e21_V_per_m2": 14.8, "asymmetry": 0.83, "isotope": "17O", "quadrupole_coupling_size_MHz": 9.14, "highest_NQR_line_MHz": 2.48}, "O3": {"Vzz_1e21_V_per_m2": -16.0, "asymmetry": 0.96, "isotope": "17O", "quadrupole_coupling_size_MHz": 9.9, "highest_NQR_line_MHz": 2.64}, "O4": {"Vzz_1e21_V_per_m2": 16.5, "asymmetry": 0.97, "isotope": "17O", "quadrupole_coupling_size_MHz": 10.2, "highest_NQR_line_MHz": 2.71}, "O5": {"Vzz_1e21_V_per_m2": -11.9, "asymmetry": 0.55, "isotope": "17O", "quadrupole_coupling_size_MHz": 7.38, "highest_NQR_line_MHz": 2.1}, "O6": {"Vzz_1e21_V_per_m2": 17.1, "asymmetry": 0.85, "isotope": "17O", "quadrupole_coupling_size_MHz": 10.6, "highest_NQR_line_MHz": 2.87}, "N": {"Vzz_1e21_V_per_m2": -4.42, "asymmetry": 0.12, "Vzz_axis": "towards a neighbouring H", "isotope": "14N", "quadrupole_coupling_size_MHz": 2.18, "highest_NQR_line_MHz": 1.7}}}, "structure": {"cell": {"a": 6.522, "b": 7.715, "c": 10.804, "alpha": 73.03, "beta": 86.13, "gamma": 87.87}, "sites": [["C", "1a", 0, 0, 0], ["C", "1a", 0.0006, 0.6821, 0.9921], ["C", "1a", 0.1103, 0.2274, 0.8123], ["C", "1a", 0.1171, 0.0429, 0.8709], ["C", "1a", 0.1376, 0.9452, 0.1151], ["C", "1a", 0.1428, 0.7213, 0.8679], ["C", "1a", 0.1839, 0.9195, 0.8062], ["C", "1a", 0.1983, 0.3011, 0.6879], ["C", "1a", 0.2275, 0.4513, 0.1385], ["C", "1a", 0.2595, 0.7725, 0.1207], ["C", "1a", 0.2673, -0.0094, 0.6797], ["C", "1a", 0.2781, 0.1773, 0.6234], ["C", "1a", 0.5021, 0.0324, 0.3419], ["C", "1a", 0.5241, 0.8597, 0.4272], ["C", "1a", 0.627, 0.0699, 0.8751], ["C", "1a", 0.6564, 0.1592, 0.324], ["C", "1a", 0.6614, 0.1779, 0.967], ["C", "1a", 0.6993, 0.8128, 0.4982], ["C", "1a", 0.7155, 0.9062, 0.8941], ["C", "1a", 0.729, 0.626, 0.5909], ["C", "1a", 0.7431, 0.4804, 0.5193], ["C", "1a", 0.8324, 0.112, 0.3932], ["C", "1a", 0.8525, 0.9402, 0.4802], ["C", "1a", 0.8588, 0.8422, 0.0023], ["C", "1a", 0.8899, 0.183, 0.9907], ["C", "1a", 0.8877, 0.5346, 0.399], ["H", "1a", 0.0001, 0.6102, 0.1915], ["H", "1a", 0.0423, 0.9279, 0.2054], ["H", "1a", 0.0713, 0.6673, 0.7986], ["H", "1a", 0.1164, 0.3492, 0.139], ["H", "1a", 0.1537, 0.5135, 0.5386], ["H", "1a", 0.245, 0.0542, 0.1063], ["H", "1a", 0.286, 0.6418, 0.8872], ["H", "1a", 0.2884, 0.4215, 0.2341], ["H", "1a", 0.3252, 0.9004, 0.6247], ["H", "1a", 0.3354, 0.7217, 0.2116], ["H", "1a", 0.3506, 0.4532, 0.0648], ["H", "1a", 0.3456, 0.2303, 0.5255], ["H", "1a", 0.3748, 0.7921, 0.0398], ["H", "1a", 0.3625, 0.0687, 0.2903], ["H", "1a", 0.4029, 0.7621, 0.4393], ["H", "1a", 0.4427, 0.5592, 0.6608], ["H", "1a", 0.5256, 0.1262, 0.7974], ["H", "1a", 0.5921, 0.1039, 0.063], ["H", "1a", 0.6005, 0.4188, 0.8453], ["H", "1a", 0.591, 0.4611, 0.4896], ["H", "1a", 0.6396, 0.295, 0.2588], ["H", "1a", 0.6895, 0.8222, 0.8316], ["H", "1a", 0.7703, 0.7994, 0.0961], ["H", "1a", 0.7957, 0.3524, 0.5854], ["H", "1a", 0.8719, 0.6241, 0.6383], ["H", "1a", 0.9019, 0.2261, 0.0775], ["H", "1a", 0.9072, 0.5647, 0.9985], ["H", "1a", 0.9533, 0.2094, 0.381], ["H", "1a", 0.9887, 0.905, 0.5355], ["O", "1a", 0.0777, 0.5522, 0.4104], ["O", "1a", 0.2021, 0.4839, 0.6326], ["O", "1a", 0.5725, 0.583, 0.6936], ["O", "1a", 0.5688, 0.3517, 0.9364], ["O", "1a", 0.8124, 0.5623, 0.2905], ["O", "1a", 0.9962, 0.3193, 0.8846], ["N", "1a", 0.1186, 0.6284, 0.114]], "relaxed_in": "r²SCAN+rVV10", "starting_structure": "a measured one from the Crystallography Open Database"}, "ground_state": {"method": "r²SCAN+rVV10", "program": "dft", "energy_above_hull_meV_per_atom": 175, "magnetic_order": "none"}, "notes_on_the_results": {"notes": ["By Löwdin's projections, N's p orbital along the axis of Vzz holds 1.41 electrons, and the two across it 1.21 each on average. These counts move charge from anions to cations, so they compare only between sites with like neighbours, and to about 0.03 electron. In our tests such counts followed large changes of a gradient, but not always those of about 10%.", "Where the asymmetry is near 1, Vzz's sign and axis say little.", "The remaining notes are on the crystal's structure and ground state.", "Its volume ends 5% smaller than in the measured structure from which it began. The calculation leaves out thermal and zero-point expansion."]}, "run_times": {"this_property": ["r²SCAN+rVV10 single point with electric field gradients (62 atoms, 90 k-points): 37 s on 16 vCPUs (AMD EPYC).", "r²SCAN+rVV10 single point (62 atoms, 90 k-points): 51 s on 16 vCPUs (AMD EPYC).", "Together these used 23 vCPU-minutes."]}}